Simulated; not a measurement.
{"formula": "Rb2TcClF5", "space_group": "I4mm", "property": "a calculation that gave no result", "of": {"calculation": "magnetocrystalline anisotropy", "settings": {"functional": "r2SCAN", "self-consistent": false}}, "method": {"name": "magnetocrystalline anisotropy, for the crystal as relaxed in r²SCAN", "program": "dft"}, "notes": ["The remaining notes are on the crystal's structure and ground state.", "r²SCAN can choose the wrong magnetic order, or give one to a crystal that really has none."], "caution": "The crystal's structure or ground state is in some doubt; see the notes after the results.", "structure": {"cell": {"a": 6.525, "c": 8.378}, "sites": [["Rb", "4b", 0, 0.5, 0], ["Tc", "2a", 0, 0, 0.243], ["Cl", "2a", 0, 0, 0.9627], ["F", "2a", 0, 0, 0.474], ["F", "8c", 0.2106, 0.2106, 0.2453]], "relaxed_in": "r²SCAN", "starting_structure": "a calculated one from the Alexandria database"}, "ground_state": {"method": "r²SCAN", "program": "dft", "energy_above_hull_meV_per_atom": 40, "magnetic_order": "antiferromagnetic"}, "notes_on_the_results": {"notes": ["The anisotropy is not settled, since the spins' response to spin–orbit coupling could not be solved in second variation. Self-consistent runs, which don't need that response, weren't made.", "The remaining notes are on the crystal's structure and ground state.", "Without a U, the gap in r²SCAN of a compound with moments on an open d shell can be several times too narrow."]}, "run_times": {"this_calculation": ["r²SCAN single point with force-theorem magnetic anisotropy, stopped by an error (18 atoms, 32 k-points, spin-polarised): 51 s on 16 vCPUs (Intel Xeon).", "r²SCAN single point (18 atoms, 32 k-points, spin-polarised): 37 s on 4 vCPUs (Intel Xeon).", "pymatgen, Ewald sums of magnetic dipoles: 1 s on 4 vCPUs (AMD EPYC).", "Together these used 16 vCPU-minutes."]}}